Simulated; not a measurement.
{"conductor": "Al3Ti (D022)", "space_group": "I4/mmm (139)", "shape": "a free-standing wire along [100]", "atoms_in_the_bare_cut's_repeat": "Al9Ti3", "nominal_diameter_nm_at_r²SCAN's_lattice": 0.79, "series": ["The wires of Al3Ti (D022) along [100]", "Conductors' bare wires of about 0.8 nm in diameter"], "about": "The ballistic conductance counts the channels that are open along the current, with the atoms at rest. It's the most that this perfect periodic structure could pass, with ideal contacts, and isn't a resistivity: a real line conducts far less once it's longer than a mean free path, and roughness can scatter its surface's states most.", "method": "Plane-wave PAW DFT in VASP, in r²SCAN, PBEsol and RPBE, at 450 eV, with the datasets Al and Ti_pv, about 11 Å of vacuum and no dipole correction. The structure is r²SCAN's, and in PBEsol and RPBE it's scaled evenly to that method's own bulk volume, without being relaxed again. The self-consistent run, which gives the work function, has a Gaussian smearing of 0.06 eV, and k-points that span 60 Å or more. In its fixed potential we took the bands and their slopes at 69 k-points in r²SCAN, on a mesh that is 5 times as fine near the Fermi level. Our own script then continued each level linearly across its cell of that mesh, found the chemical potential at 300 K, and averaged the number of open channels over the electrons' energies. The bulk's values are calculated likewise, along the same direction. The nominal diameter and cross-section are those of a cylinder that holds the conductor's atoms at the bulk's mean volume for an atom. The excess energy is at 0 K, over as much of the bulk crystal as its atoms make. 1 fΩ m² is 10⁻¹⁵ Ω m², and one quantum is 77.5 µS.", "structure_found_by": "Of the round cuts of about this diameter through the crystal, we took the one that breaks the fewest bonds for its girth and keeps near the formula, by a count of bonds and not by DFT. It keeps r²SCAN's bulk lattice along its axis, in the shortest repeat. PBEsol relaxed all its atoms, both as cut and from a shaken start with no symmetry. The shaken one ended no lower, to within 5 meV, so r²SCAN then relaxed the other. Longer repeats and other packings weren't searched, so it needn't be the lowest form, and a real wire might reconstruct or break up. r²SCAN's relaxation has 0.1 eV of smearing, and k-points that span 80 Å or more. With those it also tried a start with parallel moments and one with mixed signs. The cell is 0.423 eV lower with moments, so it was relaxed again with them, and the other methods start from those. Each method's final run also started from larger moments, whose state is taken, with no further relaxation, if it's over 3 meV lower. r²SCAN was also searched again with its final run's settings, from parallel and mixed moments, and the lowest settled state is taken if it's over 3 meV lower, in that method alone and with no further relaxation. Another magnetic order may be lower still.", "tests": "Our sums gave free electrons' exact conductance within 1% in one, two and three dimensions, but they can miscount at a node or a small gap, usually upwards, unless the mesh there is very fine. Several metals' bulk conductances are within about 1% of those that a second code, our DFT code, gave by another method, and CoSi's and CuAl2's within 3%. A finer mesh moved most tested bulks' by at most about 1%. In six wires, of Cu, Ru, Mo, NiAl, CoSi and NbAs, a cutoff of 600 eV, 5 Å more vacuum or denser k-points in the self-consistent run moved r²SCAN's conductance by at most 1.3%, its excess energy by 0.2% and its work function by 0.09 eV (2%). Two other settings matter more. ", "lab_check": "The conductance hasn't been checked against measurements. The work functions missed our check, on 24 clean faces of ten elements, in films of 1.5 nm or more, against Derry, Kern and Worth's recommended values (as arXiv:1902.07811 quotes them). On average r²SCAN's were 0.28 eV (5.9%) off, PBEsol's 0.20 eV (4.2%) and RPBE's 0.41 eV (8.7%), mostly too low, where our mark was 5%. Their changes between faces were 38 to 43% off, against a mark of 35%, though about 89% had the right sign.", "doubts": ["Some of these results are doubtful; see the notes after them."], "results": {"r²SCAN": {"ballistic_conductance_along": {"[100]": {"in_quanta_of_2e2_over_h": 1.57, "per_area_of_the_cross_section_per_fOhm_m2": 0.248, "the_bulk's_per_fOhm_m2": 0.551, "over_the_bulk's": 0.45, "quanta_with_the_chemical_potential_shifted_by_eV": {"-0.2": 2.04, "-0.1": 1.57, "+0.1": 1.46, "+0.2": 1.89}, "percent_in_the_up_spin": 32, "conductivity_over_the_bulk's_if_all_states_had_one_lifetime": 0.285}}, "density_of_states_at_the_chemical_potential_per_eV_and_atom_of_the_conductor": 0.303, "the_bulk's_density_of_states": 0.395, "work_function_eV": 3.81, "excess_energy_eV_per_atom": 1.042, "excess_energy_per_nominal_surface_J_m2": 2.11, "moments_in_the_atoms'_spheres_muB": {"least": -0.04, "most": 1.57, "sum": 3.31}}, "PBEsol": {"lengths_scaled_by": 0.999, "ballistic_conductance_along": {"[100]": {"in_quanta_of_2e2_over_h": 2.66, "per_area_of_the_cross_section_per_fOhm_m2": 0.421, "the_bulk's_per_fOhm_m2": 0.55, "over_the_bulk's": 0.766, "quanta_with_the_chemical_potential_shifted_by_eV": {"-0.2": 3.15, "-0.1": 2.61, "+0.1": 2.21, "+0.2": 2.41}, "percent_in_the_up_spin": 60, "conductivity_over_the_bulk's_if_all_states_had_one_lifetime": 0.256}}, "density_of_states_at_the_chemical_potential_per_eV_and_atom_of_the_conductor": 1.02, "the_bulk's_density_of_states": 0.424, "work_function_eV": 3.84, "excess_energy_eV_per_atom": 1.091, "excess_energy_per_nominal_surface_J_m2": 2.21, "moments_in_the_atoms'_spheres_muB": {"least": -0.01, "most": 1.23, "sum": 2.33}}, "RPBE": {"lengths_scaled_by": 1.0133, "ballistic_conductance_along": {"[100]": {"in_quanta_of_2e2_over_h": 1.6, "per_area_of_the_cross_section_per_fOhm_m2": 0.246, "the_bulk's_per_fOhm_m2": 0.537, "over_the_bulk's": 0.459, "quanta_with_the_chemical_potential_shifted_by_eV": {"-0.2": 2.88, "-0.1": 2.79, "+0.1": 1.89, "+0.2": 2.45}, "percent_in_the_up_spin": 50, "conductivity_over_the_bulk's_if_all_states_had_one_lifetime": 0.175}}, "density_of_states_at_the_chemical_potential_per_eV_and_atom_of_the_conductor": 0.54, "the_bulk's_density_of_states": 0.438, "work_function_eV": 3.74, "excess_energy_eV_per_atom": 0.933, "excess_energy_per_nominal_surface_J_m2": 1.84, "moments_in_the_atoms'_spheres_muB": {"least": -0.02, "most": 1.36, "sum": 2.83}}}, "agreement_on_the_conductance_per_area": {"[100]": {"range_across_methods_as_percent_of_their_mean": 57, "it_is": "below the bulk's in every method"}}, "inside_the_wire": {"about": "In r²SCAN. The shares of the conductance along [100] weigh each state by its projections on the atoms' spheres, which favour d orbitals.", "a_bond_joins_atoms_of_the_ideal_cut_within_A": 3.24, "percent_of_the_bulk's_bonds_lost": 36, "mean_change_in_a_bond's_length_percent": -2.0, "widest_distance_across_between_nuclei_A": 6.3, "percent_of_atoms_that_lost_a_bond": 100, "percent_of_the_conductance_on_those": 100}, "structure_in_r²SCAN": {"repeat_A": [[3.8223, 0.0, 0.0]], "currents'_directions": {"[100]": [1.0, 0.0, 0.0]}, "atoms_A": [["Al", 1.911, 3.518, 8.645], ["Ti", 0.0, 3.48, 6.687], ["Al", 0.0, 5.503, 8.735], ["Al", 1.911, 5.455, 6.631], ["Al", 0.0, 1.407, 8.628], ["Al", 1.911, 1.548, 6.847], ["Al", 0.0, 3.323, 10.495], ["Al", 1.911, 3.512, 4.753], ["Al", 1.911, 7.324, 8.607], ["Ti", 0.0, 7.314, 6.586], ["Ti", 1.911, 5.334, 10.751], ["Al", 0.0, 5.382, 4.605]], "their_moments_muB": [-0.02, 0.6, -0.02, -0.02, 0.01, 0.0, -0.04, -0.01, -0.02, 1.24, 1.55, -0.02]}, "notes_on_the_results": {"doubts": ["It has moments in r²SCAN, unlike the bulk in these runs. r²SCAN tends to overestimate a metal's moments, so they may be too large or spurious.", "In RPBE the conductance changes by over half within 0.1 eV of the chemical potential, so a small error in the levels would move it much."]}, "run_times": ["r²SCAN relaxation of a bulk crystal, in VASP, 2 runs (4 atoms): 65 to 144 s each on 16 vCPUs (AMD EPYC).", "r²SCAN bands of a bulk crystal, in VASP (4 atoms): 1,360 s on 32 vCPUs (Intel Xeon).", "PBEsol relaxation of a bulk crystal, in VASP, 2 runs (4 atoms): 24 to 29 s each on 16 vCPUs (AMD EPYC, Intel Xeon).", "PBEsol bands of a bulk crystal, in VASP (4 atoms): 480 s on 32 vCPUs (AMD EPYC).", "RPBE relaxation of a bulk crystal, in VASP, 2 runs (4 atoms): 26 to 50 s each on 16 vCPUs (AMD EPYC).", "RPBE bands of a bulk crystal, in VASP (4 atoms): 1,020 s on 32 vCPUs (AMD EPYC).", "PBEsol relaxation of a wire, in VASP, 2 runs (12 atoms): 46 s each on 32 vCPUs (AMD EPYC).", "r²SCAN relaxation of a wire, in VASP, 2 runs (12 atoms): 157 to 694 s each on 32 vCPUs (AMD EPYC).", "r²SCAN single point of a wire, in VASP, 5 runs (12 atoms): 150 to 211 s each on 32 vCPUs (AMD EPYC, Intel Xeon).", "r²SCAN bands of a wire, in VASP (12 atoms): 942 s on 32 vCPUs (AMD EPYC).", "r²SCAN single point of a bulk crystal, in VASP (4 atoms): 206 s on 16 vCPUs (AMD EPYC).", "PBEsol bands of a wire, in VASP (12 atoms): 413 s on 32 vCPUs (Intel Xeon).", "PBEsol single point of a wire, in VASP (12 atoms): 45 s on 32 vCPUs (AMD EPYC).", "PBEsol single point of a bulk crystal, in VASP (4 atoms): 99 s on 16 vCPUs (AMD EPYC).", "RPBE bands of a wire, in VASP (12 atoms): 362 s on 32 vCPUs (AMD EPYC).", "RPBE single point of a wire, in VASP (12 atoms): 60 s on 32 vCPUs (AMD EPYC).", "RPBE single point of a bulk crystal, in VASP (4 atoms): 77 s on 16 vCPUs (AMD EPYC)."]}